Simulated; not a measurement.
{"formula": "Hf2GeN", "space_group": "P6_3/mmc", "property": "relaxed structure and formation energy", "method": {"name": "r²SCAN", "program": "dft", "known_error": "On compounds other than oxides and halides in our tests, it missed measured formation enthalpies by 0.06 eV per atom and volumes by 1.6% on average. Its competing phases and elements may have used any of our builds. Put on one zero, their energies agreed within 0.13 meV per atom in nine of ten, but about one magnetic run in fifty ended in another state."}, "notes": ["A learned potential took the relaxation's first steps, and DFT finished it. No distortion of lower symmetry was looked for, except any that an order of spins or orbitals brings, so the crystal may be unstable against one.", "The values with spin–orbit coupling rest on a further run, with no atom moved. All the others leave it out.", "The hull is built from a list of measured and predicted phases of these elements, in the same method. Most of those were relaxed by a learned potential and then loosely by DFT, which in a few left the potential's cell as it was.", "In our tests the cohesive energies of 22 transition metals missed by 0.4 eV per atom on average, and a compound carries its elements' errors in proportion.", "The states at the Fermi level are averaged over about 0.1 eV.", "The formation energy is relative to hcp Hf, diamond Ge and N₂ molecules.", "Our list of phases has no other structure of this formula, so none was compared."], "structure": {"cell": {"a": 3.24, "c": 13.356}, "sites": [["Hf", "4f", "1/3", "2/3", 0.5935], ["Ge", "2c", "1/3", "2/3", 0.25], ["N", "2a", 0, 0, 0]], "relaxed_in": "r²SCAN", "before_relaxation": {"source": "a calculated one from the Alexandria database", "space_group": "P6_3/mmc", "cell": {"a": 3.244, "c": 13.475}, "sites": [["Hf", "4f", "1/3", "2/3", 0.5933], ["Ge", "2c", "1/3", "2/3", 0.25], ["N", "2a", 0, 0, 0]]}}, "values": {"formation_energy_eV_per_atom": -1.186, "energy_above_hull_meV_per_atom": 119, "cohesive_energy_eV_per_atom": 6.53, "band_gap_eV": 0.0, "states_at_fermi_level_per_eV_per_atom": 0.34, "unenhanced_sommerfeld_coefficient_mJ_per_K2_per_mol_of_atoms": 0.79, "density_g_per_cm3": 12.13, "volume_Å3_per_atom": 15.18, "magnetic_order": "none", "formation_energy_with_spin_orbit_eV_per_atom": -1.185, "band_gap_with_spin_orbit_eV": 0.0, "states_at_fermi_level_with_spin_orbit_per_eV_per_atom": 0.34, "dimensions_of_bonding": 3, "is_polar": false, "nearest_neighbours_Å": {"Hf–N": 2.25, "Hf–Ge": 2.8}, "neighbours": {"Hf": "3 N at 2.25 Å, 3 Ge at 2.80 Å and 9 Hf (3 at 3.12 and 6 at 3.24 Å)", "Ge": "6 Hf at 2.80 Å [distorted trigonal prism]", "N": "6 Hf at 2.25 Å [NHf₆ octahedron]"}, "shortest_distances_of_other_pairs_Å": {"Ge–Ge": 3.24}, "lowest_mixture_of_other_formulas": [{"formula": "HfN", "space_group": "P6_3/mmc", "share_of_atoms": 0.5, "formation_energy_eV_per_atom": -1.918, "structure_is_from": "OQMD"}, {"formula": "Hf5Ge4", "space_group": "Pnma", "share_of_atoms": 0.375, "formation_energy_eV_per_atom": -0.763, "structure_is_from": "the Materials Project"}, {"formula": "HfGe2", "space_group": "Cmcm", "share_of_atoms": 0.125, "formation_energy_eV_per_atom": -0.479, "structure_is_from": "the Materials Project"}], "energy_above_that_mixture_meV_per_atom": 119}, "notes_on_the_results": {"notes": ["Through its 3 N, Hf shares edges with 3 Hf, and corners with 9 Hf (Hf–N–Hf 92 to 180°). That count leaves out Ge.", "The HfN in the mixture lies 39 meV per atom below a measured form, which is in space group Fm-3m (COD 1539063).", "No lower state came from starting with parallel spins."]}, "run_times": {"relaxation_and_ground_state": ["The learned potential PET-MAD, first guess at the structure, which DFT may not use (8 atoms): 11 s on 4 vCPUs (Intel Xeon).", "r²SCAN single point, 5 runs (8 atoms): from 6 s (98 k-points, spin-polarised) to 11 s (363 k-points, spin-polarised, light settings) on 4 vCPUs, summing to 42 s.", "r²SCAN relaxation (8 atoms, 363 k-points, 6 steps): 10 s on 4 vCPUs (Intel Xeon 6975P-C).", "r²SCAN relaxation (8 atoms, 900 k-points, 5 steps): 14 s on 16 vCPUs (AMD EPYC).", "r²SCAN single point with band energies (8 atoms, 432 k-points, bands at 150 k-points): 20 s on 4 vCPUs (AMD EPYC).", "r²SCAN single point with density of states (8 atoms, 243 k-points, 1,944-point k-mesh for the density of states): 10 s on 4 vCPUs (AMD EPYC).", "r²SCAN+SOC single point with density of states (8 atoms, 243 k-points, 1,944-point k-mesh for the density of states): 36 s on 4 vCPUs (Intel Xeon 6975P-C).", "Together these used 12 vCPU-minutes."]}}